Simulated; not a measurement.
{"formula": "NiRuP6", "space_group": "C2/m", "property": "optical response and colour of a metal", "method": {"name": "r²SCAN", "program": "dft", "known_error": "In our tests on 21 metals, its reflectance near 633 nm missed the measured one by 4 percentage points in the median, but by 19 to 28 in copper, TiN and AuAl₂, and in an earlier test by 38 in VN."}, "notes": ["The spectrum is that of independent particles, without local fields or spin–orbit coupling. The free electrons' damping isn't calculated, but taken as 0.1 eV. The transitions between bands are smeared by 0.1 eV, and their lifetimes, which would smooth peaks and dips, are left out.", "A reflectance is a flat surface's at normal incidence, and the colour is that of its mirror reflection in daylight. They and ε are means over polarisations. The film is free-standing and has that mean ε, and the sunlight is AM1.5G. The sphere is far smaller than the wavelength, and a value for a range is a mean over photon energy."], "caution": "Some of these results are doubtful; see the notes after them.", "values": {"unscreened_plasma_energy_of_free_electrons_eV": null, "polarisation_of_plasmon_and_onset": "none, as they are those of the mean ε", "lowest_plasmon_eV": null, "interband_onset_eV": null, "reflectance_percent": {"450 nm": 48, "550 nm": 46, "633 nm": 46, "650 nm": 46}, "permittivity_at_633_nm": {"ε1": 20, "ε2": 15}, "interband_ε2": {"0.5 eV": 9.0, "0.75 eV": 5.6, "1 eV": 5.2, "1.25 eV": 6.7, "1.5 eV": 8.7, "2 eV": 15, "3 eV": 20, "5 eV": 14}, "colour_CIELAB": {"L*": 74, "a*": 1, "b*": -2, "C*": 2}, "sunlight_absorbed_by_an_opaque_piece_percent": 55, "daylight_through_a_10_nm_film_percent": 24, "width_of_hyperbolic_range_eV": 0.0, "absorption_of_a_small_sphere_in_water_um2_per_um3": {"400 to 700 nm": 6.6, "700 to 1350 nm": 1.6}, "mean_interband_ε2_from_800_to_2500_nm": 6.6}, "structure": {"cell": {"a": 11.104, "b": 7.934, "c": 7.903, "beta": 134.6}, "sites": [["Ni", "4e", 0.25, 0.25, 0], ["Ru", "4f", 0.25, 0.25, 0.5], ["P", "4i", 0.146, 0, 0.2856], ["P", "4i", 0.1471, 0, 0.0033], ["P", "8j", 0.0017, 0.3581, 0.8545], ["P", "8j", 0.1419, 0.1469, 0.6452]], "relaxed_in": "r²SCAN", "starting_structure": "a calculated one from the Alexandria database"}, "ground_state": {"method": "r²SCAN", "program": "dft", "energy_above_hull_meV_per_atom": 31, "magnetic_order": "none"}, "notes_on_the_results": {"notes": ["In this method it is a semimetal, whose few free carriers depend on how the Fermi level is smeared. Their plasma energy comes out about 1.1 eV (1.3 at 9° from a, 1.0 along b and 0.8 nearly perpendicular to the ab plane), which is too rough to count as a value, and the plasmon gets none either.", "Up to 8 eV, the mean ε₂ of the transitions between bands has a local peak of 20 at 2.9 eV. It is already over 1 at 0.3 eV, the lowest energy that is looked at, so no onset is given.", "At 633 nm, depending on the polarisation, the reflectance runs from 45 to 48%, a contrast of 2 points by the unrounded values.", "The absorption of a small sphere of it in water has no strong, clear peak between 0.5 and 5 eV, but rises to 35 μm² per μm³ by 5 eV. The sphere's plasmon needs ε₁ near −3.5 and a small ε₂.", "From 4.93 eV to 5.18 eV, ε₁ is negative for one polarisation and positive for another. But to count as hyperbolic it has to be larger in size than ε₂ in both, and no such range is 0.05 eV wide. Within that stretch it comes nearest at 5.01 eV, where ε is −0.49 + 15i along c and 0.47 + 15i perpendicular to the bc plane."]}, "run_times": {"this_property": ["r²SCAN single point with independent-particle optics (16 atoms, 256 k-points, 160 bands, k·p interpolation between the k-points): 59 s on 16 vCPUs (AMD EPYC)."]}}